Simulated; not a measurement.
{"formula": "Ti11O18", "space_group": "P1", "property": "magnetic ground state among collinear orders", "method": {"name": "r²SCAN+U (U = 1.4 eV on Ti)", "program": "dft", "known_error": "On oxides and halides with a U in our tests, it told rightly whether a magnet has a net moment or is an antiferromagnet in 158 of 184, missed measured ordered moments by 0.3 μB on average, and gave an order to 10 of 11 that really have none. Its competing phases and elements may have used one too. Put on one zero, their energies agreed within 0.13 meV per atom in nine of ten, but about one magnetic run in fifty ended in another state."}, "notes": ["The moments are spins alone, and a site's is that within a sphere whose radius is about 0.4 of its atom's shortest bond.", "A label such as Ti1 counts that element's sites, in the structure's order.", "A U can give moments to a compound with one d electron that really has none, as it does the metal SrVO₃, and VO₂, whose ions really pair."], "caution": "Some of these results are doubtful; see the notes after them.", "values": {"magnetic_order": "ferrimagnetic", "kind_of_order_is_decided_in_this_method": true, "net_moment_μB_per_formula_unit": 0.0, "site_moments_μB": {"Ti1": 0.64, "Ti2": -0.64, "Ti4": -0.08, "Ti5": -0.61, "Ti7": 0.58, "Ti8": -0.55, "Ti9": 0.63, "Ti10": -0.6, "Ti11": 0.61}, "list_of_orders": [{"order": "the ground state's order (spins opposed in all of the Ti11–Ti5 pairs at 2.84 Å, all of the Ti1–Ti10 pairs at 2.95 Å, none of the Ti10–Ti8 pairs at 3.02 Å, none of the Ti11–Ti9 pairs at 3.09 Å, all of the Ti8–Ti9 pairs at 3.79 Å, all of the Ti1–Ti2 pairs at 3.82 Å and all of the Ti10–Ti11 pairs at 4.02 Å)", "energy_meV_per_magnetic_atom": -7.0}, {"order": "spins opposed in all of the Ti11–Ti5 pairs at 2.84 Å, none of the Ti1–Ti10 pairs at 2.95 Å, none of the Ti10–Ti8 pairs at 3.02 Å, none of the Ti11–Ti9 pairs at 3.09 Å, none of the Ti8–Ti9 pairs at 3.79 Å, all of the Ti1–Ti2 pairs at 3.82 Å and all of the Ti10–Ti11 pairs at 4.02 Å", "energy_meV_per_magnetic_atom": -6.1}, {"order": "spins opposed in all of the Ti11–Ti5 pairs at 2.84 Å, all of the Ti1–Ti10 pairs at 2.95 Å, none of the Ti10–Ti8 pairs at 3.02 Å, all of the Ti11–Ti9 pairs at 3.09 Å, none of the Ti8–Ti9 pairs at 3.79 Å, all of the Ti1–Ti2 pairs at 3.82 Å and none of the Ti10–Ti11 pairs at 4.02 Å", "energy_meV_per_magnetic_atom": -6.1}, {"order": "spins opposed in all of the Ti11–Ti5 pairs at 2.84 Å, none of the Ti1–Ti10 pairs at 2.95 Å, none of the Ti10–Ti8 pairs at 3.02 Å, all of the Ti11–Ti9 pairs at 3.09 Å, none of the Ti8–Ti9 pairs at 3.79 Å, all of the Ti1–Ti2 pairs at 3.82 Å and none of the Ti10–Ti11 pairs at 4.02 Å", "energy_meV_per_magnetic_atom": -3.4}, {"order": "parallel spins", "energy_meV_per_magnetic_atom": 0}]}, "structure": {"cell": {"a": 5.517, "b": 7.548, "c": 8.842, "alpha": 113.27, "beta": 105.03, "gamma": 95.82}, "sites": [["Ti", "1a", 0, 0, 0], ["Ti", "1a", 0.0047, 0.495, 0.9945], ["Ti", "1a", 0.2622, 0.8775, 0.3459], ["Ti", "1a", 0.2665, 0.3868, 0.3393], ["Ti", "1a", 0.3359, 0.3374, 0.6632], ["Ti", "1a", 0.5766, 0.1899, 0.9806], ["Ti", "1a", 0.5955, 0.7074, 0.9918], ["Ti", "1a", 0.654, 0.6597, 0.3271], ["Ti", "1a", 0.6619, 0.1631, 0.3334], ["Ti", "1a", 0.9321, 0.0252, 0.6683], ["Ti", "1a", 0.9451, 0.5526, 0.6601], ["O", "1a", 0.0182, 0.3095, 0.1169], ["O", "1a", 0.0377, 0.3427, 0.4573], ["O", "1a", 0.0189, 0.3374, 0.7664], ["O", "1a", 0.2058, 0.0485, 0.5471], ["O", "1a", 0.2424, 0.0625, 0.8825], ["O", "1a", 0.2582, 0.0588, 0.2395], ["O", "1a", 0.341, 0.6203, 0.7766], ["O", "1a", 0.336, 0.6525, 0.4097], ["O", "1a", 0.369, 0.6745, 0.1342], ["O", "1a", 0.5615, 0.3607, 0.2184], ["O", "1a", 0.5688, 0.3712, 0.5255], ["O", "1a", 0.5949, 0.3955, 0.905], ["O", "1a", 0.651, 0.9681, 0.4373], ["O", "1a", 0.6899, 1.0088, 0.1036], ["O", "1a", 0.7255, 0.0341, 0.8139], ["O", "1a", 0.8888, 0.7242, 0.5524], ["O", "1a", 0.9133, 0.7132, 0.9017], ["O", "1a", 0.9086, 0.7099, 0.2014]], "relaxed_in": "r²SCAN+U (U = 1.4 eV on Ti)", "starting_structure": "a calculated one from the Materials Project"}, "ground_state": {"method": "r²SCAN+U", "program": "dft", "energy_above_hull_meV_per_atom": 37}, "notes_on_the_results": {"notes": ["By their coarse meshes of k-points, the list's energies can be several meV off.", "Its opposed Ti moments are equal, as in an antiferromagnet, and it counts as ferrimagnetic only because no symmetry relates their sites. Spins are opposed in all of the Ti11–Ti5 pairs at 2.83 Å and in all of the Ti2–Ti7 pairs at 2.90 Å. The pairs that O bridges at over 140° are Ti–O–Ti at 3.72 Å (142°), all parallel.", "This is the lowest state found from 53 collinear starts. The list's distances and energies, per magnetic atom, are from rougher runs with fewer k-points, on the structure relaxed from parallel spins. With the two compared states relaxed and with the full k-points, this state lies 9.7 meV per magnetic atom below parallel spins. The list leaves out further states, from −6.1 up. The atoms that count as magnetic here are 8/11 of the Ti.", "The electrons with a U may settle in several states, and this is the lowest that a search found in this cell."]}}